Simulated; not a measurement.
{"formula": "ZrTiTe4", "space_group": "P2/m", "property": "phonon-limited electrical resistivity", "method": {"name": "Harmonic phonons and their coupling to the electrons by linear response in r²SCAN, without spin–orbit coupling, and then the Boltzmann equation, whose result our own script scales to the converged plasma energy", "program": "dft", "known_error": "In our tests it gave 0.35 to 1.6 times the measured resistivities of 37 compounds, and typically 0.85 times."}, "notes": ["The mesh of phonons stands for a supercell 12 Å wide. The electrons' smearing of 0.4 eV, with which the phonons were calculated, can hide a weak charge-density wave. For the sums over the Fermi surface, the phonons and their coupling were interpolated onto a much denser mesh.", "The resistivity that is given without an axis is the inverse of the conductivity's mean over directions, the mean free path is a mean too, and the plasma energy a root mean square.", "In our tests on 20 superconductors, λ in r²SCAN was typically 1.5 times the value inferred from experiment."], "caution": "Some of these results are doubtful; see the notes after them.", "structure": {"cell": {"a": 6.744, "b": 3.889, "c": 6.658, "beta": 90.03}, "sites": [["Zr", "1a", 0, 0, 0], ["Ti", "1e", 0.5, 0.5, 0], ["Te", "2m", 0.344, 0, 0.2556], ["Te", "2n", 0.1768, 0.5, 0.735]], "relaxed_in": "r²SCAN+rVV10", "starting_structure": "a calculated one from the Materials Project"}, "values": {"resistivity_300K_microohm_cm": 150, "principal_resistivity_300K_microohm_cm": [110, 110, 750], "directions_of_principal_resistivity": ["along a", "along b", "along c"], "resistivity_rise_300K_percent_per_K": 0.35, "resistivity_77K_microohm_cm": 30, "resistivity_of_8nm_wire_along_best_of_three_axes_300K_microohm_cm": 140, "current_weighted_mean_free_path_300K_nm": 4.2, "drude_lifetime_300K_fs": 9.4, "electronic_thermal_conductivity_by_wiedemann_franz_300K_W_per_m_K": 4.8, "plasma_energy_eV": 1.8, "principal_plasma_energy_eV": [0.67, 2.1, 2.3], "directions_of_principal_plasma_energy": ["along c", "along b", "along a"], "root_mean_square_fermi_speed_1e6_m_per_s": 0.37, "states_of_both_spins_at_fermi_level_per_eV_per_atom": 0.29, "electron_phonon_coupling_lambda": 0.35, "transport_electron_phonon_coupling": 0.54, "phonon_energy_below_which_half_of_the_transport_coupling_lies_meV": 11, "phonon_energy_below_which_half_of_the_resistivity_at_77K_lies_meV": 11}, "ground_state": {"method": "r²SCAN+rVV10", "program": "dft", "energy_above_hull_meV_per_atom": 15, "magnetic_order": "none"}, "notes_on_the_results": {"notes": ["A separate calculation in PBEsol, with spin–orbit coupling, gave 57 μΩ cm at 300 K, so either value may be well off.", "The values aren't for the structure given, but for the one to which it relaxes again in r²SCAN without dispersion forces, where its volume is 5.4% larger and its cell's proportions change by 3%.", "The density of states is averaged over much less than 0.1 eV, and a mean over that range differs from it.", "In μΩ cm, the resistivity is 1207 times the transport coupling, λ_tr, over the square of the plasma energy in eV, times 0.98 for how fully 300 K excites the phonons, and times 0.82 for the rest: the current favours the states that scatter least, and the bands change within kT of the Fermi level. The rise with temperature and the value at 77 K are by Ziman's formula, which at 77 K lay 10 to 80% above the full Boltzmann equation in our tests.", "The wire is a square one along a, the best of three directions at right angles, whose walls scatter every electron diffusely. Wires in other directions may differ: in our two tests on cubic metals, they gave up to 7% more in NiAl, and about twice as much in ReO₃.", "The mean free path isn't scaled to the converged plasma energy, and its convergence with the mesh for the Fermi surface wasn't checked. With an eighth of the points on the mesh for the Fermi surface, the resistivity comes out 8% lower, and changes by up to 8% along single directions, and the wire's differs by 4%. That is usually mostly the coarser mesh's own error, and no error bar. The full mesh's density of states is within 3% of the converged one. The phonons' own mesh wasn't refined. At q = (0, 0, 0.5), q = (0, 0.5, 0), q = (0, 0.5, 0.5), q = (0.5, 0, 0.5), q = (0.5, 0.5, 0) and q = (0.5, 0.5, 0.5) in the reciprocal axes of the cell that is given, where a distortion would double the primitive cell, the phonons are merely interpolated, so an instability there could be missed. Correcting the interpolated phonons on a finer mesh of k-points moves λ by an estimated 18%, so it is rougher than usual."]}, "run_times": {"this_property": ["r²SCAN single point (6 atoms, 48 k-points): 5 s on 4 vCPUs (AMD EPYC).", "r²SCAN relaxation, 2 runs (6 atoms): 13 s (450 k-points, 4 steps) and 16 s (216 k-points, 7 steps) on 16 vCPUs (AMD EPYC).", "r²SCAN DFPT electron–phonon coupling with its ground state, Boltzmann resistivity and Eliashberg equations (6 atoms, 324 k-points, 12-point q-mesh, 6,144-point fine k- and q-mesh): 19 min on 60 vCPUs (Intel Xeon).", "Together these used 19 vCPU-hours."]}}